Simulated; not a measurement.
{"formula": "Dy2Mo2O7", "space_group": "I4_1/a", "property": "effective masses", "method": {"name": "r²SCAN+U without spin–orbit coupling or phonons, as the bare bands' conductivity masses, averaged over each edge's carriers at 300 K", "program": "Our DFT code and BoltzTraP2 26.3.1", "known_error": "We have no test on magnets, whose masses depend strongly on the functional and the U."}, "notes": ["A carrier's mass is the harmonic mean over directions.", "The distance to the next band is the least at one k-point, among the states within 0.1 eV of the edge.", "A density-of-states mass is that of one band with both spins which would hold as many carriers.", "Real 4f levels, which are left out, can lie within the gap, and then take the place of a band edge.", "The moments are held in their order, which a real crystal may have lost at 300 K. Another order, even of nearly the same energy, can halve or double a heavy mass.", "These masses can depend strongly on the U, and with the same U two codes differed by a quarter in one of our tests. Real carriers in such a crystal may hop as small polarons, which are left out.", "Coordinates of k are in the reciprocal axes of the conventional cell.", "The remaining notes are on the crystal's structure and ground state.", "Dy is calculated as trivalent, with its 4f electrons held in the core, so their moment and levels are left out. Its PAW file is pslibrary's, regenerated with an added f projector that was set by agreement with VASP.", "The gap in r²SCAN+U may be too narrow, but a U on Mo or W can also open a gap in a crystal that is really a metal.", "r²SCAN+U can choose the wrong magnetic order, or give one to a crystal that really has none.", "With a U, an order of the d orbitals can distort a crystal far more than it really does."], "values": {"electron_mass_mₑ": 1.8, "electron_masses_by_direction_mₑ": {"in the ab plane": 1.6, "along c": 2.4}, "electron_density_of_states_mass_mₑ": 1.1, "effective_density_of_conduction_states_at_300_K_per_cm3": 2.9e+19, "conduction_bottom_at": "Γ", "distance_to_the_next_conduction_band_of_its_spin_eV": 0.39, "distance_to_the_conduction_bottom_of_the_other_spin_eV": 1.26, "hole_mass_mₑ": 1.9, "hole_masses_by_direction_mₑ": {"in the ab plane": 1.5, "along c": 4.8}, "hole_density_of_states_mass_mₑ": 3.6, "effective_density_of_valence_states_at_300_K_per_cm3": 1.7e+20, "valence_top_at": "near k = (0.67, 0.28, 0)", "distance_to_the_next_valence_band_of_its_spin_eV": 0.05, "distance_to_the_valence_top_of_the_other_spin_eV": 1.97}, "structure": {"origin_choice": 2, "cell": {"a": 7.279, "c": 10.265}, "sites": [["Dy", "8c", 0, 0, 0], ["Mo", "8d", 0, 0, 0.5], ["O", "4a", 0, 0.25, 0.125], ["O", "8e", 0, 0.25, 0.4124], ["O", "16f", 0.211, 0.0335, 0.633]], "relaxed_in": "r²SCAN+U (U = 2.7 eV on Mo)", "starting_structure": "a calculated one from the Materials Project"}, "ground_state": {"method": "r²SCAN+U", "program": "our DFT code", "energy_above_hull_meV_per_atom": 0, "magnetic_order_without_4f_moments": "ferromagnetic"}, "notes_on_the_results": {"notes": ["The remaining notes are on the crystal's structure and ground state.", "The crystal's relaxation began in space group Fd-3m with 22 atoms in the primitive cell, and didn't keep that symmetry.", "The gap depends on the magnetic order: on the k-points of the final runs in r²SCAN+U, an order with opposed spins at +9.0 meV per Mo has a gap about 0.3 eV wider than the given order's."]}, "run_times": {"this_property": ["Our DFT code, r²SCAN+U single point with band energies, 7 runs (22 atoms, 6×6×6 k-mesh, spin-polarised): from 17 s (bands at 32 k-points) to 60 s (bands at 320 k-points) on 16 vCPUs (AMD EPYC), summing to 4.3 min.", "BoltzTraP2, band interpolation and Boltzmann transport (22 atoms, 6 bands, 519 irreducible k-points): 15 s on 4 vCPUs (Intel Xeon).", "Together these used 70 vCPU-minutes."]}}